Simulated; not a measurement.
{"formula": "KFe2Br8", "space_group": "C2/m", "property": "magnetic ground state among collinear orders", "method": {"name": "r²SCAN+U+rVV10 (U = 2.5 eV on Fe)", "program": "dft", "known_error": "On oxides and halides with a U in our tests, it told rightly whether a magnet has a net moment or is an antiferromagnet in 158 of 184, missed measured ordered moments by 0.3 μB on average, and gave an order to 10 of 11 that really have none. Its competing phases and elements may have used any of our builds. Put on one zero, their energies agreed within 0.13 meV per atom in nine of ten, but about one magnetic run in fifty ended in another state."}, "notes": ["The moments are spins alone, and a site's is that within a sphere whose radius is about 0.4 of its atom's shortest bond.", "A label such as Br1 counts that element's sites, in the structure's order.", "In our tests on five chlorides and bromides, the gap in r²SCAN with a U was up to 1.5 eV too narrow."], "caution": "Some of these results are doubtful; see the notes after them.", "values": {"magnetic_order": "antiferromagnetic", "kind_of_order_is_decided_in_this_method": true, "net_moment_μB_per_formula_unit": 0.0, "site_moments_μB": {"Fe": [3.82, -3.82], "Br1": [0.08, -0.08], "Br2": [0.14, -0.14], "Br3": [0.14, -0.14]}, "list_of_orders": [{"order": "the ground state's order (spins opposed in all of the Fe–Fe pairs at 5.69 Å, all at 5.75 Å and all at 6.26 Å)", "energy_meV_per_magnetic_atom": -8.3}, {"order": "spins opposed in none of the Fe–Fe pairs at 5.69 Å, half at 5.75 Å and all at 6.26 Å", "energy_meV_per_magnetic_atom": -7.0}, {"order": "spins opposed in all of the Fe–Fe pairs at 5.69 Å, none at 5.75 Å and all at 6.26 Å", "energy_meV_per_magnetic_atom": -6.2}, {"order": "spins opposed in none of the Fe–Fe pairs at 5.69 Å, all at 5.75 Å and none at 6.26 Å", "energy_meV_per_magnetic_atom": -4.4}, {"order": "parallel spins", "energy_meV_per_magnetic_atom": 0}]}, "structure": {"cell": {"a": 11.984, "b": 10.925, "c": 6.243, "beta": 100.68}, "sites": [["K", "2a", 0, 0, 0], ["Fe", "4i", 0.2403, 0, 0.6358], ["Br", "4i", 0.2581, 0, 0.2707], ["Br", "4i", 0.4394, 0, 0.782], ["Br", "8j", 0.1467, 0.1751, 0.7223]], "relaxed_in": "r²SCAN+U+rVV10 (U = 2.5 eV on Fe)", "starting_structure": "a calculated one from the Alexandria database"}, "ground_state": {"method": "r²SCAN+U+rVV10", "program": "dft", "energy_above_hull_meV_per_atom": 115}, "notes_on_the_results": {"notes": ["By their coarse meshes of k-points, the list's energies can be several meV off.", "The crystal's relaxation moved far from the starting structure.", "Spins are opposed in all of the Fe–Fe pairs at 5.69 Å and in all at 5.74 Å. The spins form (001) layers 1.7 to 4.5 Å apart, two up and two down.", "This is the lowest state found from 18 collinear starts. The list's distances and energies, per Fe, are from rougher runs with fewer k-points, on the structure relaxed from parallel spins. With the two compared states relaxed and with the full k-points, this state lies 8.7 meV per Fe below parallel spins. The list leaves out further states, from −2.8 up."]}}